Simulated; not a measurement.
{"formula": "Ni3PaO6", "space_group": "R3", "property": "altermagnetism and spin splitting", "method": {"name": "r²SCAN+U (U = 2.4 eV on Ni)", "program": "dft", "known_error": "Its classing of a given order agreed with a second analysis for all 137 antiferromagnets in our tests, so it is as sure as the calculated order and structure."}, "notes": ["These values belong to the calculated collinear order, which may well not be the real one, and another order would have others.", "The values leave out spin–orbit coupling.", "The remaining notes are on the crystal's structure and ground state.", "Few compounds of Pa have been made, so a missing competing phase is likelier than usual.", "In our tests on oxides of divalent Mn or Ni, the gap in r²SCAN with a U was mostly too narrow, by up to 1.8 eV.", "r²SCAN+U can choose the wrong magnetic order, or give one to a crystal that really has none."], "caution": "The crystal's structure or ground state is in some doubt; see the notes after the results.", "structure": {"cell": {"a": 5.223, "c": 13.96}, "sites": [["Ni", "3a", 0, 0, 0], ["Ni", "3a", 0, 0, 0.2015], ["Ni", "3a", 0, 0, 0.5067], ["Pa", "3a", 0, 0, 0.7125], ["O", "9b", 0.0131, 0.706, 0.5985], ["O", "9b", 0.014, 0.3919, 0.7685]], "relaxed_in": "r²SCAN+U (U = 2.4 eV on Ni)", "starting_structure": "a calculated one from the Alexandria database"}, "values": {"is_altermagnet": false, "largest_spin_moment_within_a_sphere_μB": 1.69}, "ground_state": {"method": "r²SCAN+U", "program": "dft", "energy_above_hull_meV_per_atom": 118, "magnetic_order": "antiferromagnetic"}, "notes_on_the_results": {"notes": ["In the calculated order, spins are parallel out to 2.81 Å, and opposed in 1/3 of the Ni2–Ni3 pairs at 3.04 Å and in 2/3 of the Ni1–Ni2 pairs at 3.53 Å. An element's sites are numbered as they come in the structure. The real crystal's pattern can be another.", "It isn't an altermagnet, since a translation takes one spin's atoms to the other's, which makes the two spins' bands the same at every k-point. None of the orders that were searched is one.", "The remaining notes are on the crystal's structure and ground state.", "In its magnetic order, a distortion strains the crystal by up to 2.8% and shifts atoms by up to 0.08 Å, which is averaged out in the structure that is given."]}}